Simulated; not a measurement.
{"formula": "YMn2Ge2", "space_group": "I4/mmm", "property": "magnetocrystalline anisotropy and orbital moments", "method": {"name": "r²SCAN with spin–orbit coupling, in the projected form, by second variation, summed by tetrahedra, without the spins' canting", "program": "dft", "known_error": "On 20 ferromagnetic metals in our tests, given their measured structures and orders, it had the measured easy direction for 16 and the anisotropy constant within a factor of two for 10, but another order can reverse its sign. r²SCAN has no unique form for spins that can tilt. On 60 random magnets with small cells, in the DFT code but with smearing, older PAW data and coarser k-meshes, the spin–orbit part in its multicollinear form, which we trust less, differed from the projected form's by a median of 21%, and had the other sign for 6."}, "notes": ["In the calculated order, spins are opposed in all of the Mn–Mn pairs at 2.88 Å and in none at 4.08 Å. The real crystal's pattern can be another.", "The anisotropy is for 0 K, and includes the dipolar energy. We haven't tested the orbital moments against measurements.", "The remaining notes are on the crystal's structure and ground state.", "r²SCAN can give a metal moments that are too large, or that the real one lacks, and can choose the wrong order.", "r²SCAN's large moments on Mn made several metals' volumes over 5% too large in our tests."], "caution": "The crystal's structure or ground state is in some doubt; see the notes after the results.", "values": {"anisotropy_constant_MJ_per_m3": 0.62, "anisotropy_energy_meV_per_magnetic_atom": 0.18, "easy_axis": "c", "direction_is_clear_of_the_k_point_error": true, "orbital_moments_μB": {"spins along c": {"Mn": 0.011}, "spins along a": {"Mn": 0.014}}}, "structure": {"cell": {"a": 4.079, "c": 10.883}, "sites": [["Y", "2a", 0, 0, 0], ["Mn", "4d", 0, 0.5, 0.25], ["Ge", "4e", 0, 0, 0.3843]], "relaxed_in": "r²SCAN", "starting_structure": "a calculated one from the Materials Project"}, "ground_state": {"method": "r²SCAN", "program": "dft", "energy_above_hull_meV_per_atom": 0, "magnetic_order": "antiferromagnetic"}, "notes_on_the_results": {"notes": ["Spin–orbit coupling is added to the collinear state by second variation. In r²SCAN the spin moments within atomic spheres are Mn ±3.54 μB.", "The easy axis is c. Spins at right angles to it, along a, cost 0.175 meV per magnetic atom more, so K = 0.62 MJ/m³, to within about 0.03 from the k-points and how they are summed.", "In meV per magnetic atom, the energy along a less that along c is made of +0.099 from spin–orbit coupling in second variation with smearing, +0.018 from removing the smearing and +0.058 from the dipolar fields between the atoms (without a sample's shape). Half the change in each element's spin–orbit energy is Y +0.013, Mn +0.051, Ge +0.035. That splits what two elements cause together equally between them, and would add up to the first part if second order were exact.", "Orbital moments are means over a site's atoms, projected on orthogonalised (Löwdin) atomic orbitals, in second variation, and positive where parallel to the atom's spin.", "The dipolar part is summed over the spin density of the run without spin–orbit coupling. It leaves out each atom's field on itself, taking an atom to be all the points that lie nearest to it. With touching spheres as the atoms, it would be +0.057 meV per magnetic atom, in place of +0.058.", "In its projected form, r²SCAN sees the spin density only along the direction that is being tested, so a tilt of the spins away from that direction has no exchange field. Symmetry lets the spins cant when they lie along some of these directions. The projected form leaves out the energy of that canting, which can exceed the whole anisotropy, and reverse its sign.", "The finest k-mesh has 800 points. The directions' energies are summed on it by tetrahedra, which have no smearing but converge more slowly with the k-mesh. The density, the spin and orbital moments and the elements' shares have a Gaussian smearing of 0.1 eV. The PAW data and the cutoff, of 528 eV, are the defaults of the DFT code.", "The remaining notes are on the crystal's structure and ground state.", "In its magnetic order, a distortion shifts atoms by up to 0.03 Å, which is averaged out in the structure that is given."]}, "run_times": {"this_property": ["r²SCAN single point (20 atoms, 100 k-points, spin-polarised): 25 s on 8 vCPUs (Intel Xeon).", "NumPy and SciPy, dipolar sum over the spin density: 13 s on 8 vCPUs (Intel Xeon).", "r²SCAN single point with force-theorem magnetic anisotropy, continued from the converged state, 2 runs (20 atoms, 100 k-points, spin-polarised): 85 s and 4.6 min (800-point k-mesh for the non-self-consistent bands) on 8 vCPUs (Intel Xeon).", "Together these used 53 vCPU-minutes."]}}